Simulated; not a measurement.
{"formula": "In2Te3", "space_group": "R-3m", "property": "lattice thermal conductivity", "of": {"temperature_K": 300}, "method": {"name": "harmonic phonons by finite displacements in r²SCAN+rVV10", "program": "Our DFT code for the forces and phonopy 4.13 for the interpolation, with our own scripts for the force constants and sums", "known_error": "In our tests of r²SCAN, 11 of 136 crystals with a measured structure had an imaginary mode, and in 7 crystals whose lowest mode was at 20i to 73i cm⁻¹, VASP's lay within 9 cm⁻¹ of it."}, "notes": ["The electrons are smeared by 0.15 eV, which weakens any anomaly that comes from the Fermi surface.", "In a metal an imaginary mode can depend on the functional: in our test on a compound without moments, one of about 70i cm⁻¹ in r²SCAN was a real 75 in PBEsol.", "The k-points can move a metal's low modes far: in our tests a denser mesh raised one by half in one metal, and made a large imaginary one real in another.", "Wavevectors q are in the reciprocal axes of the conventional cell.", "The values leave out spin–orbit coupling.", "The remaining notes are on the crystal's structure and ground state.", "A real form can lie above another if it is made at high pressure or temperature. DFT can also misrank two forms, as r²SCAN puts rutile above anatase, and hcp Co above bcc."], "caution": "Some of these results are doubtful; see the notes after them.", "values": {"conductivity_W_per_m_K": null}, "structure": {"cell": {"a": 4.265, "c": 29.464}, "sites": [["In", "6c", 0, 0, 0.3998], ["Te", "3a", 0, 0, 0], ["Te", "6c", 0, 0, 0.2163]], "relaxed_in": "r²SCAN+rVV10", "starting_structure": "a calculated one from the Materials Project"}, "ground_state": {"method": "r²SCAN+rVV10", "program": "our DFT code", "energy_above_hull_meV_per_atom": 50, "magnetic_order": "none"}, "notes_on_the_results": {"notes": ["No conductivity was calculated, since the Boltzmann equation needs every phonon to be real.", "The imaginary modes weren't calculated again with more k-points, although too few can make one where the bands are steep.", "There are imaginary modes at 3 of the 4 wavevectors that were calculated. The lowest calculated mode is 39i cm⁻¹ at q = (0, 0, 3/2). It has 97% of its kinetic energy on Te, and moves the atoms mostly perpendicular to c. Te moves furthest. So the crystal, as calculated, would distort at 0 K, unless zero-point motion prevents it. Heat can make such a structure stable, which harmonic phonons can't show.", "The remaining notes are on the crystal's structure and ground state.", "The crystal lies 50 meV per atom above another structure of this formula, one from our own calculations in space group Cc."]}, "run_times": {"this_property": ["Our DFT code, r²SCAN+rVV10 single point (5 atoms, 784 k-points): 13 s on 4 vCPUs (AMD EPYC).", "Our DFT code, r²SCAN+rVV10 single point, 21 runs: from 19 s (5 atoms, 784 k-points) to 44 s (10 atoms, 392 k-points) on 16 vCPUs (AMD EPYC), summing to 11 min.", "phonopy, phonon spectrum and thermal properties from given force constants (5 atoms): 2 s on 4 vCPUs (AMD EPYC).", "phonopy, phonon density of states from given force constants (5 atoms): 1 s on 4 vCPUs (AMD EPYC).", "Together these used 3.0 vCPU-hours."]}}